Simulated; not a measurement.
{"formula": "BaSr4O5", "space_group": "C2/m", "property": "Raman spectrum", "method": {"name": "harmonic modes at Γ, from force constants, Born charges and Raman tensors by perturbation theory in r²SCAN, with Placzek's formula for a powder's areas at 532 nm and 300 K, off resonance", "program": "The DFT code, with our own scripts for the modes, their symmetries and their areas", "known_error": "In our tests on 40 insulators, half of 110 measured Raman lines were met within 1.4%, and nine in ten within 7%; the line of largest area was the one that is measured strongest in 8 of 10 crystals (whose spectra we took from memory), and no efficiency was set against a measured one."}, "notes": ["Strongest means of largest area. Widths aren't calculated, and a narrow line may stand taller.", "Only a few kinds of bond are examined in naming a mode's motion, so it may also stretch others.", "The remaining notes are on the crystal's structure and ground state.", "The gap in r²SCAN is typically 20 to 30% too narrow, by our tests."], "structure": {"cell": {"a": 12.295, "b": 3.698, "c": 9.095, "beta": 119.55}, "sites": [["Ba", "2a", 0, 0, 0], ["Sr", "4i", 0.1982, 0, 0.7963], ["Sr", "4i", 0.399, 0, 0.5952], ["O", "2c", 0, 0, 0.5], ["O", "4i", 0.2038, 0, 0.309], ["O", "4i", 0.3943, 0, 0.108]], "relaxed_in": "r²SCAN", "starting_structure": "a calculated one from the Alexandria database"}, "values": {"lines_allowed_by_symmetry": 12, "strongest_line_cm-1": 411, "strongest_line_percent_of_area": 38, "strongest_line_efficiency_1e-9_per_cm_per_sr": 6.0, "total_efficiency_1e-9_per_cm_per_sr": 16, "lines": [{"frequency_cm-1": 105, "symmetry": "Bg", "area_percent_of_strongest": 9, "kinetic_energy_and_motion": "Sr 99%"}, {"frequency_cm-1": 108, "symmetry": "Bg", "area_percent_of_strongest": 11, "kinetic_energy_and_motion": "Sr 98%"}, {"frequency_cm-1": 116, "symmetry": "Ag", "area_percent_of_strongest": 38, "kinetic_energy_and_motion": "Sr 98%"}, {"frequency_cm-1": 132, "symmetry": "Ag", "area_percent_of_strongest": 29, "kinetic_energy_and_motion": "Sr 99%"}, {"frequency_cm-1": 176, "symmetry": "Ag", "area_percent_of_strongest": 4, "kinetic_energy_and_motion": "Sr 91%"}, {"frequency_cm-1": 201, "symmetry": "Ag", "area_percent_of_strongest": 22, "kinetic_energy_and_motion": "Sr 95%"}, {"frequency_cm-1": 215, "symmetry": "Bg", "area_percent_of_strongest": "<1", "kinetic_energy_and_motion": "O 98%; stretches Sr–O"}, {"frequency_cm-1": 246, "symmetry": "Ag", "area_percent_of_strongest": 6, "kinetic_energy_and_motion": "O 94%; stretches Sr–O"}, {"frequency_cm-1": 268, "symmetry": "Ag", "area_percent_of_strongest": 21, "kinetic_energy_and_motion": "O 95%; stretches Sr–O"}, {"frequency_cm-1": 279, "symmetry": "Bg", "area_percent_of_strongest": 15, "kinetic_energy_and_motion": "O 99%"}, {"frequency_cm-1": 382, "symmetry": "Ag", "area_percent_of_strongest": 12, "kinetic_energy_and_motion": "O 98%; stretches Sr–O"}, {"frequency_cm-1": 411, "symmetry": "Ag", "area_percent_of_strongest": 100, "kinetic_energy_and_motion": "O 97%; stretches Ba–O and Sr–O"}], "optical_modes_by_where_symmetry_allows_them": {"Raman": "8Ag + 4Bg", "infrared": "5Au + 10Bu"}, "mean_electronic_permittivity": 3.61}, "ground_state": {"method": "r²SCAN", "program": "dft", "energy_above_hull_meV_per_atom": 17, "magnetic_order": "none"}, "notes_on_the_results": {"notes": ["In the vibration at 411 cm⁻¹, with the largest move of an atom taken as 0.1 Å, the first-order changes of length include −0.02 to +0.09 Å for Sr–O (2.52 to 2.67 Å long, and changing most at 2.52) and −0.10 to −0.05 Å for Ba–O (2.69 to 2.71 Å long).", "For the three strongest lines, the sites with at least 15% of the kinetic energy are: O2 (61%) and O3 (36%) in the Ag line at 411 cm⁻¹; Sr1 (71%) and Sr2 (27%) in the Ag line at 116 cm⁻¹; Sr2 (57%) and Sr1 (42%) in the Ag line at 132 cm⁻¹. An element's sites are numbered in the structure's order.", "A separate calculation of its harmonic spectrum, by frozen waves, found no imaginary mode at its own wavevectors."]}, "run_times": {"this_property": ["r²SCAN DFPT Γ-point phonons, permittivity and Born charges with their ground state (10 atoms, 54 k-points, further k-points of its own for the field's response): 22 s on 16 vCPUs (AMD EPYC).", "r²SCAN DFPT Raman tensors and χ⁽²⁾ with their ground state (10 atoms, 50 k-points, 147-point k-mesh for the density and further k-points of its own for the field's response): 42 s on 16 vCPUs (AMD EPYC).", "Together these used 17 vCPU-minutes."]}}